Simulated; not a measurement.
{"formula": "CsRe(H3PO4)(HPO4)2", "space_group": "P-1", "property": "infrared spectrum", "method": {"name": "r²SCAN, from the harmonic vibrations at Γ and the Born charges, with those charges from Berry phases, and with the electronic permittivity in HSE06", "program": "dft", "known_error": "In our tests of r²SCAN on 200 measured infrared and Raman lines of 41 crystals, half of the frequencies were within 1.6% and nine in ten within 7%, soft ones worst, but no intensity was compared with a measurement; none of those tests was on a magnet."}, "notes": ["In our tests HSE06's electronic permittivity was 5% below the measured one in MnO, and 7 to 25% below PBEsol+U's in four oxides.", "By symmetry, the optical modes are 66Ag, seen in Raman spectra alone; and 63Au, seen in infrared spectra alone.", "Only a few kinds of bond are examined in naming a mode's motion, so it may also stretch others.", "The lines are at their harmonic, transverse frequencies. Stability away from Γ wasn't calculated. Intensities are areas, averaged over directions and for a mole of the formula as it's written. A relative one has the largest as 100, and is null where symmetry forbids the line. Only the main shares of the kinetic energy are given.", "The values leave out spin–orbit coupling.", "The remaining notes are on the crystal's structure and ground state.", "The magnetic orders were compared without spin–orbit coupling, which is strong on Re, and can change which is lowest.", "r²SCAN can choose the wrong magnetic order, or give one to a crystal that really has none."], "caution": "Some of these results are doubtful; see the notes after them.", "structure": {"cell": {"a": 8.675, "b": 8.668, "c": 8.818, "alpha": 116.86, "beta": 102.05, "gamma": 97.34}, "sites": [["Cs", "2i", 0.1541, 0.2617, 0.4301], ["Re", "2i", 0.0605, 0.5418, 0.1412], ["H", "2i", 0.2035, 0.9744, 0.9825], ["H", "2i", 0.301, 0.9729, 0.7346], ["H", "2i", 0.4303, 0.7391, 0.3204], ["H", "2i", 0.4339, 0.3041, 0.9391], ["H", "2i", 0.443, 0.701, 0.7773], ["P", "2i", 0.1748, 0.2283, 0.8898], ["P", "2i", 0.2628, 0.7433, 0.9987], ["P", "2i", 0.3734, 0.7436, 0.5461], ["O", "2i", 0.0323, 0.2417, 0.7608], ["O", "2i", 0.1221, 0.5996, 0.8296], ["O", "2i", 0.1648, 0.3345, 0.0824], ["O", "2i", 0.1738, 0.0362, 0.8384], ["O", "2i", 0.2006, 0.6379, 0.4353], ["O", "2i", 0.2175, 0.9273, 0.0686], ["O", "2i", 0.2654, 0.6966, 0.15], ["O", "2i", 0.3338, 0.3219, 0.875], ["O", "2i", 0.3857, 0.9437, 0.6705], ["O", "2i", 0.4227, 0.7504, 0.9587], ["O", "2i", 0.4584, 0.6625, 0.655], ["O", "2i", 0.5114, 0.2568, 0.5685]], "relaxed_in": "r²SCAN", "starting_structure": "a calculated one from the Open Quantum Materials Database"}, "values": {"infrared_active_lines": 63, "strongest_line_cm-1": 2854, "its_intensity_km_per_mol": 4746, "total_intensity_km_per_mol": 29752, "highest_polar_longitudinal_frequency_cm-1": 3344, "lines": [{"frequency_cm-1": 37, "symmetry": "Ag", "relative_intensity": null, "raman_active": true, "kinetic_energy": "Cs 82%"}, {"frequency_cm-1": 42, "symmetry": "Au", "relative_intensity": 0, "raman_active": false, "kinetic_energy": "Cs 68%, O 17%"}, {"frequency_cm-1": 44, "symmetry": "Ag", "relative_intensity": null, "raman_active": true, "kinetic_energy": "Cs 85%"}, {"frequency_cm-1": 46, "symmetry": "Ag", "relative_intensity": null, "raman_active": true, "kinetic_energy": "Cs 67%, O 22%"}, {"frequency_cm-1": 50, "symmetry": "Au", "relative_intensity": 0, "raman_active": false, "kinetic_energy": "Cs 75%"}, {"frequency_cm-1": 55, "symmetry": "Au", "relative_intensity": 0, "raman_active": false, "kinetic_energy": "Cs 57%, O 20%, Re 17%"}, {"frequency_cm-1": 57, "symmetry": "Ag", "relative_intensity": null, "raman_active": true, "kinetic_energy": "Cs 41%, O 41%, P 17%"}, {"frequency_cm-1": 59, "symmetry": "Au", "relative_intensity": 0, "raman_active": false, "kinetic_energy": "O 58%, Cs 23%"}, {"frequency_cm-1": 66, "symmetry": "Ag", "relative_intensity": null, "raman_active": true, "kinetic_energy": "O 63%, P 21%", "motion": "shifts H₃PO₄ groups"}, {"frequency_cm-1": 80, "symmetry": "Ag", "relative_intensity": null, "raman_active": true, "kinetic_energy": "O 65%, P 22%"}, {"frequency_cm-1": 85, "symmetry": "Ag", "relative_intensity": null, "raman_active": true, "kinetic_energy": "O 80%"}, {"frequency_cm-1": 93, "symmetry": "Au", "relative_intensity": 0, "raman_active": false, "kinetic_energy": "O 78%"}, {"frequency_cm-1": 98, "symmetry": "Au", "relative_intensity": 0, "raman_active": false, "kinetic_energy": "O 75%"}, {"frequency_cm-1": 98, "symmetry": "Ag", "relative_intensity": null, "raman_active": true, "kinetic_energy": "O 80%"}, {"frequency_cm-1": 111, "symmetry": "Ag", "relative_intensity": null, "raman_active": true, "kinetic_energy": "O 70%, P 17%"}, {"frequency_cm-1": 114, "symmetry": "Au", "relative_intensity": 0, "raman_active": false, "kinetic_energy": "O 80%"}, {"frequency_cm-1": 119, "symmetry": "Au", "relative_intensity": 0, "raman_active": false, "kinetic_energy": "O 72%, P 23%"}, {"frequency_cm-1": 124, "symmetry": "Ag", "relative_intensity": null, "raman_active": true, "kinetic_energy": "O 66%, P 22%"}, {"frequency_cm-1": 140, "symmetry": "Ag", "relative_intensity": null, "raman_active": true, "kinetic_energy": "O 63%, Re 28%"}, {"frequency_cm-1": 145, "symmetry": "Au", "relative_intensity": 0, "raman_active": false, "kinetic_energy": "O 66%, Re 26%"}, {"frequency_cm-1": 147, "symmetry": "Ag", "relative_intensity": null, "raman_active": true, "kinetic_energy": "O 74%, P 17%"}, {"frequency_cm-1": 155, "symmetry": "Au", "relative_intensity": 0, "raman_active": false, "kinetic_energy": "O 70%, P 23%"}, {"frequency_cm-1": 155, "symmetry": "Au", "relative_intensity": 0, "raman_active": false, "kinetic_energy": "O 81%"}, {"frequency_cm-1": 166, "symmetry": "Ag", "relative_intensity": null, "raman_active": true, "kinetic_energy": "O 78%, P 16%"}, {"frequency_cm-1": 169, "symmetry": "Au", "relative_intensity": 0, "raman_active": false, "kinetic_energy": "O 74%"}, {"frequency_cm-1": 171, "symmetry": "Ag", "relative_intensity": null, "raman_active": true, "kinetic_energy": "O 72%, P 15%"}, {"frequency_cm-1": 178, "symmetry": "Au", "relative_intensity": 3, "raman_active": false, "kinetic_energy": "O 85%"}, {"frequency_cm-1": 180, "symmetry": "Au", "relative_intensity": 0, "raman_active": false, "kinetic_energy": "O 70%, Re 15%"}, {"frequency_cm-1": 181, "symmetry": "Ag", "relative_intensity": null, "raman_active": true, "kinetic_energy": "O 54%, Re 35%"}, {"frequency_cm-1": 187, "symmetry": "Ag", "relative_intensity": null, "raman_active": true, "kinetic_energy": "O 85%", "motion": "turns H₃PO₄ groups"}, {"frequency_cm-1": 202, "symmetry": "Au", "relative_intensity": 2, "raman_active": false, "kinetic_energy": "O 81%", "motion": "turns HPO₄ groups"}, {"frequency_cm-1": 203, "symmetry": "Ag", "relative_intensity": null, "raman_active": true, "kinetic_energy": "O 82%"}, {"frequency_cm-1": 221, "symmetry": "Au", "relative_intensity": 1, "raman_active": false, "kinetic_energy": "O 74%, P 19%"}, {"frequency_cm-1": 234, "symmetry": "Au", "relative_intensity": 2, "raman_active": false, "kinetic_energy": "O 70%, P 21%"}, {"frequency_cm-1": 244, "symmetry": "Ag", "relative_intensity": null, "raman_active": true, "kinetic_energy": "O 61%, Re 25%"}, {"frequency_cm-1": 254, "symmetry": "Ag", "relative_intensity": null, "raman_active": true, "kinetic_energy": "O 65%, Re 25%"}, {"frequency_cm-1": 268, "symmetry": "Ag", "relative_intensity": null, "raman_active": true, "kinetic_energy": "O 69%, P 24%", "motion": "shifts HPO₄ groups"}, {"frequency_cm-1": 283, "symmetry": "Au", "relative_intensity": 1, "raman_active": false, "kinetic_energy": "O 65%, Re 18%, P 16%"}, {"frequency_cm-1": 286, "symmetry": "Ag", "relative_intensity": null, "raman_active": true, "kinetic_energy": "Re 89%"}, {"frequency_cm-1": 297, "symmetry": "Ag", "relative_intensity": null, "raman_active": true, "kinetic_energy": "O 75%, P 17%"}, {"frequency_cm-1": 307, "symmetry": "Au", "relative_intensity": 4, "raman_active": false, "kinetic_energy": "O 72%"}, {"frequency_cm-1": 332, "symmetry": "Ag", "relative_intensity": null, "raman_active": true, "kinetic_energy": "O 87%", "motion": "turns HPO₄ groups"}, {"frequency_cm-1": 344, "symmetry": "Ag", "relative_intensity": null, "raman_active": true, "kinetic_energy": "O 89%"}, {"frequency_cm-1": 351, "symmetry": "Au", "relative_intensity": 0, "raman_active": false, "kinetic_energy": "O 93%"}, {"frequency_cm-1": 356, "symmetry": "Au", "relative_intensity": 0, "raman_active": false, "kinetic_energy": "O 94%"}, {"frequency_cm-1": 362, "symmetry": "Ag", "relative_intensity": null, "raman_active": true, "kinetic_energy": "O 95%", "motion": "bends H₃PO₄ groups"}, {"frequency_cm-1": 368, "symmetry": "Au", "relative_intensity": 0, "raman_active": false, "kinetic_energy": "O 88%", "motion": "bends H₃PO₄ groups"}, {"frequency_cm-1": 391, "symmetry": "Ag", "relative_intensity": null, "raman_active": true, "kinetic_energy": "O 91%", "motion": "bends H₃PO₄ groups"}, {"frequency_cm-1": 392, "symmetry": "Au", "relative_intensity": 2, "raman_active": false, "kinetic_energy": "O 90%", "motion": "bends HPO₄ groups"}, {"frequency_cm-1": 404, "symmetry": "Ag", "relative_intensity": null, "raman_active": true, "kinetic_energy": "O 89%", "motion": "bends HPO₄ groups"}, {"frequency_cm-1": 411, "symmetry": "Ag", "relative_intensity": null, "raman_active": true, "kinetic_energy": "O 89%", "motion": "bends HPO₄ groups"}, {"frequency_cm-1": 415, "symmetry": "Au", "relative_intensity": 0, "raman_active": false, "kinetic_energy": "O 83%", "motion": "bends HPO₄ groups"}, {"frequency_cm-1": 424, "symmetry": "Au", "relative_intensity": 0, "raman_active": false, "kinetic_energy": "O 82%"}, {"frequency_cm-1": 448, "symmetry": "Ag", "relative_intensity": null, "raman_active": true, "kinetic_energy": "O 71%, P 27%", "motion": "bends HPO₄ groups"}, {"frequency_cm-1": 453, "symmetry": "Au", "relative_intensity": 3, "raman_active": false, "kinetic_energy": "O 77%", "motion": "bends HPO₄ groups"}, {"frequency_cm-1": 459, "symmetry": "Au", "relative_intensity": 4, "raman_active": false, "kinetic_energy": "O 79%", "motion": "bends HPO₄ groups"}, {"frequency_cm-1": 469, "symmetry": "Ag", "relative_intensity": null, "raman_active": true, "kinetic_energy": "O 76%, P 20%", "motion": "bends HPO₄ groups"}, {"frequency_cm-1": 477, "symmetry": "Au", "relative_intensity": 2, "raman_active": false, "kinetic_energy": "O 72%, P 22%", "motion": "bends H₃PO₄ groups"}, {"frequency_cm-1": 482, "symmetry": "Ag", "relative_intensity": null, "raman_active": true, "kinetic_energy": "O 69%, P 23%", "motion": "bends H₃PO₄ groups"}, {"frequency_cm-1": 483, "symmetry": "Au", "relative_intensity": 7, "raman_active": false, "kinetic_energy": "O 70%, P 25%", "motion": "bends H₃PO₄ groups"}, {"frequency_cm-1": 490, "symmetry": "Ag", "relative_intensity": null, "raman_active": true, "kinetic_energy": "O 74%, P 22%"}, {"frequency_cm-1": 495, "symmetry": "Ag", "relative_intensity": null, "raman_active": true, "kinetic_energy": "O 72%, P 24%", "motion": "bends HPO₄ groups"}, {"frequency_cm-1": 500, "symmetry": "Au", "relative_intensity": 4, "raman_active": false, "kinetic_energy": "O 74%, P 22%", "motion": "bends HPO₄ groups"}, {"frequency_cm-1": 506, "symmetry": "Au", "relative_intensity": 4, "raman_active": false, "kinetic_energy": "O 72%, P 23%", "motion": "bends HPO₄ groups"}, {"frequency_cm-1": 511, "symmetry": "Ag", "relative_intensity": null, "raman_active": true, "kinetic_energy": "O 75%, P 21%"}, {"frequency_cm-1": 523, "symmetry": "Au", "relative_intensity": 3, "raman_active": false, "kinetic_energy": "O 75%, P 19%", "motion": "bends H₃PO₄ groups"}, {"frequency_cm-1": 530, "symmetry": "Ag", "relative_intensity": null, "raman_active": true, "kinetic_energy": "O 77%, P 18%"}, {"frequency_cm-1": 555, "symmetry": "Au", "relative_intensity": 5, "raman_active": false, "kinetic_energy": "O 86%", "motion": "bends HPO₄ groups"}, {"frequency_cm-1": 558, "symmetry": "Au", "relative_intensity": 6, "raman_active": false, "kinetic_energy": "O 84%", "motion": "bends HPO₄ groups"}, {"frequency_cm-1": 574, "symmetry": "Ag", "relative_intensity": null, "raman_active": true, "kinetic_energy": "O 90%", "motion": "bends HPO₄ groups"}, {"frequency_cm-1": 598, "symmetry": "Ag", "relative_intensity": null, "raman_active": true, "kinetic_energy": "O 94%", "motion": "bends HPO₄ groups"}, {"frequency_cm-1": 631, "symmetry": "Ag", "relative_intensity": null, "raman_active": true, "kinetic_energy": "O 77%", "motion": "bends HPO₄ groups"}, {"frequency_cm-1": 634, "symmetry": "Au", "relative_intensity": 1, "raman_active": false, "kinetic_energy": "O 61%, H 27%", "motion": "bends HPO₄ groups"}, {"frequency_cm-1": 638, "symmetry": "Ag", "relative_intensity": null, "raman_active": true, "kinetic_energy": "O 74%", "motion": "bends HPO₄ groups"}, {"frequency_cm-1": 641, "symmetry": "Au", "relative_intensity": 3, "raman_active": false, "kinetic_energy": "O 77%", "motion": "bends HPO₄ groups"}, {"frequency_cm-1": 654, "symmetry": "Au", "relative_intensity": 5, "raman_active": false, "kinetic_energy": "H 62%, O 30%", "motion": "bends H₃PO₄ groups"}, {"frequency_cm-1": 669, "symmetry": "Ag", "relative_intensity": null, "raman_active": true, "kinetic_energy": "H 79%, O 18%", "motion": "bends H₃PO₄ groups"}, {"frequency_cm-1": 792, "symmetry": "Au", "relative_intensity": 2, "raman_active": false, "kinetic_energy": "H 92%", "motion": "bends HPO₄ groups"}, {"frequency_cm-1": 799, "symmetry": "Ag", "relative_intensity": null, "raman_active": true, "kinetic_energy": "H 94%", "motion": "bends HPO₄ groups"}, {"frequency_cm-1": 800, "symmetry": "Au", "relative_intensity": 4, "raman_active": false, "kinetic_energy": "H 90%", "motion": "bends HPO₄ groups"}, {"frequency_cm-1": 824, "symmetry": "Ag", "relative_intensity": null, "raman_active": true, "kinetic_energy": "H 91%", "motion": "bends HPO₄ groups"}, {"frequency_cm-1": 850, "symmetry": "Au", "relative_intensity": 6, "raman_active": false, "kinetic_energy": "H 93%", "motion": "bends H₃PO₄ groups"}, {"frequency_cm-1": 856, "symmetry": "Ag", "relative_intensity": null, "raman_active": true, "kinetic_energy": "H 89%", "motion": "bends H₃PO₄ groups"}, {"frequency_cm-1": 894, "symmetry": "Au", "relative_intensity": 7, "raman_active": false, "kinetic_energy": "O 88%", "motion": "stretches P–O symmetrically"}, {"frequency_cm-1": 898, "symmetry": "Ag", "relative_intensity": null, "raman_active": true, "kinetic_energy": "O 93%", "motion": "stretches P–O symmetrically"}, {"frequency_cm-1": 903, "symmetry": "Au", "relative_intensity": 7, "raman_active": false, "kinetic_energy": "O 49%, H 48%"}, {"frequency_cm-1": 909, "symmetry": "Au", "relative_intensity": 0, "raman_active": false, "kinetic_energy": "O 89%", "motion": "stretches P–O symmetrically"}, {"frequency_cm-1": 910, "symmetry": "Ag", "relative_intensity": null, "raman_active": true, "kinetic_energy": "O 70%, H 26%", "motion": "stretches P–O symmetrically"}, {"frequency_cm-1": 914, "symmetry": "Ag", "relative_intensity": null, "raman_active": true, "kinetic_energy": "H 57%, O 39%"}, {"frequency_cm-1": 921, "symmetry": "Ag", "relative_intensity": null, "raman_active": true, "kinetic_energy": "O 77%, P 19%", "motion": "stretches P–O"}, {"frequency_cm-1": 921, "symmetry": "Au", "relative_intensity": 0, "raman_active": false, "kinetic_energy": "O 61%, H 33%", "motion": "stretches P–O"}, {"frequency_cm-1": 939, "symmetry": "Ag", "relative_intensity": null, "raman_active": true, "kinetic_energy": "O 65%, P 25%", "motion": "stretches P–O antisymmetrically"}, {"frequency_cm-1": 953, "symmetry": "Au", "relative_intensity": 3, "raman_active": false, "kinetic_energy": "O 62%, P 36%", "motion": "stretches P–O antisymmetrically"}, {"frequency_cm-1": 956, "symmetry": "Ag", "relative_intensity": null, "raman_active": true, "kinetic_energy": "O 57%, P 40%", "motion": "stretches P–O antisymmetrically"}, {"frequency_cm-1": 970, "symmetry": "Au", "relative_intensity": 29, "raman_active": false, "kinetic_energy": "O 59%, P 38%", "motion": "stretches P–O"}, {"frequency_cm-1": 973, "symmetry": "Au", "relative_intensity": 27, "raman_active": false, "kinetic_energy": "O 56%, P 39%", "motion": "stretches P–O"}, {"frequency_cm-1": 984, "symmetry": "Ag", "relative_intensity": null, "raman_active": true, "kinetic_energy": "O 58%, P 41%", "motion": "stretches P–O"}, {"frequency_cm-1": 990, "symmetry": "Au", "relative_intensity": 12, "raman_active": false, "kinetic_energy": "O 61%, P 37%", "motion": "stretches P–O antisymmetrically"}, {"frequency_cm-1": 999, "symmetry": "Ag", "relative_intensity": null, "raman_active": true, "kinetic_energy": "O 60%, P 34%", "motion": "stretches P–O"}, {"frequency_cm-1": 1003, "symmetry": "Ag", "relative_intensity": null, "raman_active": true, "kinetic_energy": "O 61%, P 35%", "motion": "stretches P–O"}, {"frequency_cm-1": 1025, "symmetry": "Au", "relative_intensity": 8, "raman_active": false, "kinetic_energy": "O 59%, P 38%", "motion": "stretches P–O antisymmetrically"}, {"frequency_cm-1": 1039, "symmetry": "Au", "relative_intensity": 7, "raman_active": false, "kinetic_energy": "O 57%, P 39%", "motion": "stretches P–O antisymmetrically"}, {"frequency_cm-1": 1052, "symmetry": "Ag", "relative_intensity": null, "raman_active": true, "kinetic_energy": "O 58%, P 39%", "motion": "stretches P–O antisymmetrically"}, {"frequency_cm-1": 1096, "symmetry": "Au", "relative_intensity": 18, "raman_active": false, "kinetic_energy": "O 57%, P 42%", "motion": "stretches P–O antisymmetrically"}, {"frequency_cm-1": 1097, "symmetry": "Ag", "relative_intensity": null, "raman_active": true, "kinetic_energy": "O 55%, P 41%", "motion": "stretches P–O antisymmetrically"}, {"frequency_cm-1": 1119, "symmetry": "Au", "relative_intensity": 13, "raman_active": false, "kinetic_energy": "O 56%, P 41%", "motion": "stretches P–O"}, {"frequency_cm-1": 1123, "symmetry": "Au", "relative_intensity": 12, "raman_active": false, "kinetic_energy": "O 50%, P 30%, H 20%", "motion": "stretches P–O"}, {"frequency_cm-1": 1132, "symmetry": "Ag", "relative_intensity": null, "raman_active": true, "kinetic_energy": "O 48%, P 31%, H 21%", "motion": "stretches P–O"}, {"frequency_cm-1": 1139, "symmetry": "Ag", "relative_intensity": null, "raman_active": true, "kinetic_energy": "O 50%, P 34%, H 16%", "motion": "stretches P–O"}, {"frequency_cm-1": 1209, "symmetry": "Au", "relative_intensity": 16, "raman_active": false, "kinetic_energy": "H 69%, O 16%", "motion": "bends H₃PO₄ groups"}, {"frequency_cm-1": 1218, "symmetry": "Ag", "relative_intensity": null, "raman_active": true, "kinetic_energy": "H 73%, O 16%", "motion": "bends H₃PO₄ groups"}, {"frequency_cm-1": 1222, "symmetry": "Au", "relative_intensity": 7, "raman_active": false, "kinetic_energy": "H 93%", "motion": "bends H₃PO₄ groups"}, {"frequency_cm-1": 1246, "symmetry": "Ag", "relative_intensity": null, "raman_active": true, "kinetic_energy": "H 76%", "motion": "bends H₃PO₄ groups"}, {"frequency_cm-1": 1257, "symmetry": "Au", "relative_intensity": 2, "raman_active": false, "kinetic_energy": "H 91%", "motion": "bends HPO₄ groups"}, {"frequency_cm-1": 1257, "symmetry": "Ag", "relative_intensity": null, "raman_active": true, "kinetic_energy": "H 88%"}, {"frequency_cm-1": 1277, "symmetry": "Ag", "relative_intensity": null, "raman_active": true, "kinetic_energy": "H 89%", "motion": "bends HPO₄ groups"}, {"frequency_cm-1": 1283, "symmetry": "Au", "relative_intensity": 2, "raman_active": false, "kinetic_energy": "H 90%"}, {"frequency_cm-1": 1292, "symmetry": "Au", "relative_intensity": 3, "raman_active": false, "kinetic_energy": "H 89%", "motion": "bends HPO₄ groups"}, {"frequency_cm-1": 1299, "symmetry": "Ag", "relative_intensity": null, "raman_active": true, "kinetic_energy": "H 90%"}, {"frequency_cm-1": 2677, "symmetry": "Au", "relative_intensity": 65, "raman_active": false, "kinetic_energy": "H 92%", "motion": "stretches O–H"}, {"frequency_cm-1": 2692, "symmetry": "Ag", "relative_intensity": null, "raman_active": true, "kinetic_energy": "H 92%", "motion": "stretches O–H"}, {"frequency_cm-1": 2850, "symmetry": "Ag", "relative_intensity": null, "raman_active": true, "kinetic_energy": "H 93%", "motion": "stretches O–H"}, {"frequency_cm-1": 2854, "symmetry": "Au", "relative_intensity": 100, "raman_active": false, "kinetic_energy": "H 93%", "motion": "stretches O–H"}, {"frequency_cm-1": 2963, "symmetry": "Ag", "relative_intensity": null, "raman_active": true, "kinetic_energy": "H 93%", "motion": "stretches O–H"}, {"frequency_cm-1": 2981, "symmetry": "Au", "relative_intensity": 80, "raman_active": false, "kinetic_energy": "H 93%", "motion": "stretches O–H"}, {"frequency_cm-1": 3038, "symmetry": "Au", "relative_intensity": 89, "raman_active": false, "kinetic_energy": "H 93%", "motion": "stretches O–H"}, {"frequency_cm-1": 3040, "symmetry": "Ag", "relative_intensity": null, "raman_active": true, "kinetic_energy": "H 93%", "motion": "stretches O–H"}, {"frequency_cm-1": 3324, "symmetry": "Au", "relative_intensity": 34, "raman_active": false, "kinetic_energy": "H 94%", "motion": "stretches O–H"}, {"frequency_cm-1": 3329, "symmetry": "Ag", "relative_intensity": null, "raman_active": true, "kinetic_energy": "H 94%", "motion": "stretches O–H"}]}, "ground_state": {"method": "r²SCAN", "program": "dft", "energy_above_hull_meV_per_atom": 0, "magnetic_order": "antiferromagnetic"}, "notes_on_the_results": {"notes": ["The second strongest line, at 3038 cm⁻¹, is 89% as strong as the strongest, so a small error could make them change places.", "The Born charges, as means over directions and each element's atoms, are 1.36 for Cs, 3.05 for Re, 0.85 for H, 3.34 for P and −1.56 for O. A line's dipole needn't follow from the mean Born charges, since their principal values run from 2.29 to 3.49 for Re, from 0.26 to 2.17 for H, from 1.86 to 4.87 for P and from −3.30 to −0.69 for O.", "A proton lies in a short hydrogen bond, which harmonic vibrations describe poorly.", "The remaining notes are on the crystal's structure and ground state.", "Without a U, the gap in r²SCAN of a compound with moments on an open d shell can be several times too narrow."]}, "run_times": {"this_property": ["r²SCAN finite-difference Γ-point phonons with their ground state (44 atoms, 3×3×3 k-mesh, spin-polarised): 2.2 h on 16 vCPUs (Intel Xeon).", "r²SCAN single point with Berry-phase polarisation, 133 runs (44 atoms, 4×4×4 k-mesh, spin-polarised): 37 s to 2.5 min each on 16 vCPUs, summing to 3.1 h.", "HSE06 single point (44 atoms, 8 k-points, spin-polarised): 1.7 min on 16 vCPUs (Intel Xeon).", "HSE06 DFPT permittivity and Born charges with their ground state (44 atoms, 8 k-points, further k-points of its own for the field's response, spin-polarised): 11 min on 32 vCPUs (Intel Xeon).", "Together these used 91 vCPU-hours."]}}